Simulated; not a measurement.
{"formula": "CuGaSe2", "space_group": "I-42d", "property": "a calculation that gave no result", "of": {"calculation": "band gap's change with temperature"}, "method": {"name": "the non-adiabatic theory of Allen, Heine and Cardona, with r²SCAN's electrons and harmonic phonons from displaced atoms in a supercell", "program": "dft"}, "notes": ["The remaining notes are on the crystal's structure and ground state.", "r²SCAN puts Cu's and Ag's filled d levels too high, so such a compound's gap is typically 0.6 to 1.1 eV too narrow, and can close."], "structure": {"cell": {"a": 5.608, "c": 11.097}, "sites": [["Cu", "4a", 0, 0, 0], ["Ga", "4b", 0, 0, 0.5], ["Se", "8d", 0.2464, 0.25, 0.125]], "relaxed_in": "r²SCAN", "starting_structure": "a measured one from the Crystallography Open Database"}, "ground_state": {"method": "r²SCAN", "program": "dft", "energy_above_hull_meV_per_atom": 0, "magnetic_order": "none"}, "notes_on_the_results": {"notes": ["The long polar waves need the crystal's Born charges, which couldn't be had. The response to a field didn't converge with the k-points."]}, "run_times": {"this_calculation": ["r²SCAN single point, 8 runs (8 atoms, 245 k-points): 10 to 17 s each on 4 vCPUs, summing to 1.8 min.", "r²SCAN DFPT permittivity and Born charges with their ground state, 2 runs (8 atoms): 7.2 min (245 k-points, 672-point k-mesh for the field's response in a reduced basis) and 8.6 min (864 k-points, 1,728-point k-mesh for the field's response in a reduced basis) on 16 vCPUs (AMD EPYC).", "The learned potential PET-OMAD, relaxation, and quasi-harmonic phonons in supercells (8-atom unit cell): 2.0 min on 4 vCPUs (AMD EPYC).", "r²SCAN single point with band energies, 7 runs (8 atoms, 147 k-points, bands at 37 k-points): 19 to 53 s each on 4 vCPUs (Intel Xeon), summing to 3.9 min.", "The learned potential PET-MAD, relaxation, and quasi-harmonic phonons in supercells (8-atom unit cell): 2.8 min on 4 vCPUs (AMD EPYC).", "Together these used 4.9 vCPU-hours."]}}